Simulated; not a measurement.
{"formula": "ScNi4Zn8", "space_group": "I4/mmm", "property": "orbital make-up of the electronic states", "method": {"name": "r²SCAN, with Löwdin's projections of the states", "program": "our DFT code", "known_error": "In our tests on 61 crystals, our DFT code and VASP agreed within 0.05 eV on a centre and 1 point on a share nine times in ten, but another choice of orbitals often changes a share by 10 to 60% of itself, and typically moves a centre by 0.1 eV, or by 0.3 for an early metal's d and 0.7 for a metal's p."}, "notes": ["Our DFT code projects the states on free atoms' orbitals, made orthogonal by Löwdin's method, and our own script averages over energy, so counts and shares are approximate.", "A shell's centre is the mean energy of the middle 80% of its filled states, over all its element's atoms, and its marks are the means around their 10% and 90% points. Its count includes its share of the bonds, so a formally empty shell has one too.", "In our tests against measurement (in arXiv:1505.05245 and arXiv:2007.11150), r²SCAN put the d states of Zn and Cd 1.6 to 3.2 eV too high.", "Energies are from the Fermi level, and states are counted down to −12 eV, or −17 for Sc 3d and Zn 3d. A shell may have gaps between its marks, so its centre is a mean and needn't be a level. Weight in a distant band can pull a mark far out, and the centre too.", "Densities of states are of both spins, and are converged to about 5%, except beside narrow peaks and in dips. Those at the Fermi level are averaged over about 0.1 eV, so beside a steep edge they take in its tail.", "The d shell of Sc is wide enough to take in part of the neighbours' states, so its weight in the filled states and at the Fermi level can be too high."], "caution": "Some of these results are doubtful; see the notes after them.", "values": {"filled_shells": {"Sc 3d": {"electrons_per_atom": 2.1, "centre_eV": -2.05, "lower_mark_eV": -6.0, "upper_mark_eV": -0.2}, "Ni 3d": {"electrons_per_atom": 9.0, "centre_eV": -1.87, "lower_mark_eV": -3.3, "upper_mark_eV": -0.8}, "Zn 3d": {"electrons_per_atom": 10.0, "centre_eV": -7.47, "lower_mark_eV": -8.0, "upper_mark_eV": -6.9}}, "states_at_the_fermi_level_per_eV_per_atom": 0.5, "mean_states_per_eV_per_atom_in_ranges_from_the_fermi_level": {"−1.5 to 0 eV": 0.78, "−0.3 to 0 eV": 0.53, "0 to 0.3 eV": 0.47, "0 to 1.5 eV": 0.43}, "shares_at_the_fermi_level_percent": {"Ni 3d": 34, "Sc 3d": 22, "Zn 3d": 2, "the rest": 43}, "states_at_the_fermi_level_per_eV_per_atom_of_its_element": {"Sc 3d": 1.4, "Ni 3d": 0.55, "Zn 3d": 0.013}}, "structure": {"cell": {"a": 8.35, "c": 4.973}, "sites": [["Sc", "2a", 0, 0, 0], ["Ni", "8f", 0.25, 0.25, 0.25], ["Zn", "8i", 0.3381, 0, 0], ["Zn", "8j", 0.2801, 0.5, 0]], "relaxed_in": "r²SCAN", "starting_structure": "a calculated one from the Alexandria database"}, "ground_state": {"method": "r²SCAN", "program": "our DFT code", "energy_above_hull_meV_per_atom": 0, "magnetic_order": "none"}, "notes_on_the_results": {"notes": ["Within 1.5 eV of the Fermi level the density of states, per eV and atom and averaged over about 0.1 eV, is highest (1.52) at the lower end of that range. Within 1.5 eV of the Fermi level it is lowest (0.34) at +1.25 eV.", "The rest of the states lies in shells that aren't named, such as most elements' outer s, or in no orbital, as between the atoms. At the Fermi level it is so large that the named shells are a poor description. Most metals' empty p shells aren't projected on, so their neighbours' counts and shares take in part of that weight."]}, "run_times": {"this_property": ["Our DFT code, r²SCAN single point with density of states (13 atoms, 8×8×8 k-mesh, 15×15×15 k-mesh for the density of states): 34 s on 16 vCPUs (AMD EPYC)."]}}